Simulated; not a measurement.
{"formula": "FeBeSi", "space_group": "Fdd2", "property": "Bader charges", "method": {"name": "r²SCAN, with Bader's analysis of the density", "program": "our DFT code", "known_error": "In our tests on over 100 crystals, our DFT code's and VASP's mean charges of an element differed by 0.01 e in the median, and by about 0.3 e at most, in perchlorates, where our DFT code's match a calculation with all the electrons."}, "notes": ["A Bader charge is not an oxidation state: in a salt it's usually smaller, and in an alloy it also counts how the atoms share the space.", "Our own script averages the atoms' charges, and gives any maximum of the density on a bond between two like atoms of a non-metal or metalloid to those atoms.", "The remaining notes are on the crystal's structure and ground state.", "In an intermetallic compound, boride, carbide or silicide of a transition metal, the gap in r²SCAN can be too wide as well as too narrow."], "structure": {"cell": {"a": 4.142, "b": 7.776, "c": 7.131}, "sites": [["Fe", "8a", 0, 0, 0], ["Be", "8a", 0, 0, 0.3263], ["Si", "8a", 0, 0, 0.6627]], "relaxed_in": "r²SCAN", "starting_structure": "a calculated one from the Alexandria database"}, "values": {"mean_charges_e": {"Fe": -1.17, "Be": 1.56, "Si": -0.39}, "mean_basin_volumes_Å3": {"Fe": 13.7, "Be": 1.9, "Si": 13.1}}, "ground_state": {"method": "r²SCAN", "program": "our DFT code", "energy_above_hull_meV_per_atom": 0, "magnetic_order": "none"}, "run_times": {"this_property": ["Our DFT code, r²SCAN single point with Bader charges (6 atoms, 9×9×9 k-mesh): 39 s on 4 vCPUs (Intel Xeon)."]}}